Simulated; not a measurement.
{"formula": "LaPdBi", "space_group": "F-43m", "property": "dielectric response", "method": {"name": "r²SCAN perturbation theory for the field, and r²SCAN+rVV10 finite displacements for the vibrations, at 0 K", "program": "dft"}, "notes": ["In our tests on crystals that have gaps under 1.5 eV and no Pb or Bi, the electronic permittivity was up to 40% off.", "The indices and the reflectance, at normal incidence, hold well below the gap and above the vibrations, and the polarisability is by Clausius and Mossotti's relation.", "The listed frequencies are harmonic, at Γ and transverse, with each degenerate set given once. Stability away from Γ wasn't calculated.", "The static permittivity is for a cell that keeps its shape, so it leaves out any part from a piezoelectric strain.", "The remaining notes are on the crystal's structure and ground state.", "The ground state's two gaps alone don't show whether spin–orbit coupling has inverted the bands.", "Without spin–orbit coupling, the gap in r²SCAN+rVV10 of a compound of Pb, Bi or Po can be far wider than the real one, as it is in PbTe and Bi₂Te₃.", "With spin–orbit coupling a gap in r²SCAN+rVV10 is usually too narrow, unless the bands are inverted, so it needn't be nearer the real one than the gap without."], "caution": "Some of these results are doubtful; see the notes after them.", "values": {"static_permittivity": 21.4, "electronic_permittivity": 19.0, "ionic_permittivity": 2.38, "refractive_index": 4.36, "principal_refractive_indices": [4.362, 4.362, 4.362], "birefringence": 0.0, "reflectance_below_the_gap": 0.393, "electronic_polarisability_Å3_per_formula_unit": 16.7, "static_permittivity_tensor": [[21.4, 0, 0], [0, 21.4, 0], [0, 0, 21.4]], "electronic_permittivity_tensor": [[19.0, 0, 0], [0, 19.0, 0], [0, 0, 19.0]], "born_charges_e": [{"site": "La", "mean": 2.51}, {"site": "Pd", "mean": -1.14}, {"site": "Bi", "mean": -1.37}], "infrared_active_frequencies_cm-1": [103, 130], "permittivity_that_each_adds": [0.04, 2.34], "other_optical_frequencies_cm-1": [], "highest_polar_longitudinal_frequency_cm-1": 138}, "structure": {"cell": {"a": 6.888}, "sites": [["La", "4a", 0, 0, 0], ["Pd", "4c", 0.25, 0.25, 0.25], ["Bi", "4b", 0.5, 0.5, 0.5]], "relaxed_in": "r²SCAN+rVV10", "starting_structure": "a calculated one from the Materials Project"}, "ground_state": {"method": "r²SCAN+rVV10", "program": "dft", "energy_above_hull_meV_per_atom": 0, "magnetic_order": "none"}, "notes_on_the_results": {"notes": ["The least direct gap is only 0.71 eV in r²SCAN+rVV10, whose gaps are usually too narrow, and spin–orbit coupling is left out, so the electronic permittivity and the figures that follow from it may be far off.", "Of the 2.38 that the ions add to the mean permittivity, 2.34 comes from the vibration at 130 cm⁻¹ (kinetic energy 69% La, 19% Bi and 12% Pd). The polar vibrations' mean frequency, weighted by what each adds and taken over inverse squares, is 130 cm⁻¹.", "The lowest optical vibration's kinetic energy is 65% Pd and 35% Bi, and the highest one's 69% La, 19% Bi and 12% Pd.", "Spin–orbit coupling more than halves the gap in r²SCAN+rVV10, so these values, which leave it out, may be far off."], "on_the_method": {"known_error": "In our tests against measurements, in r²SCAN, electronic permittivities over 5, in transition metals' compounds, were typically 16% too high (12 crystals), and static ones from 20 to 40 were 16% off (20, mostly measured at room temperature)."}}, "run_times": {"this_property": ["r²SCAN+rVV10 finite-difference Γ-point phonons with their ground state (3 atoms, 8×8×8 k-mesh): 30 s on 4 vCPUs (AMD EPYC).", "r²SCAN DFPT permittivity and Born charges with their ground state (3 atoms, 8×8×8 k-mesh, 12×12×12 k-mesh for the density and further k-points of its own for the field's response): 72 s on 4 vCPUs (AMD EPYC).", "Together these used 6.8 vCPU-minutes."]}}